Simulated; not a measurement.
{"formula": "AsSe2", "space_group": "P2_1", "property": "refractive index and optical absorption", "method": {"name": "r²SCAN+rVV10 by independent particles, moved to HSE06's gap, without excitons, local fields, phonons or spin–orbit coupling", "program": "dft", "known_error": "In our tests on 54 crystals with direct gaps over 1.2 eV, it missed the refractive index measured below the gap by 3% on average, while Abbe numbers were about a quarter too high, and absorption near the edge was often only half the measured."}, "notes": ["Local fields would lower the index and the absorption most for light polarised perpendicular to its chains.", "The onsets share the error of HSE06's gap. In our tests on 150 semiconductors to which it gave 1 to 4 eV, HSE06 missed the measured gap by 0.3 eV on average, and was up to about 1 eV too narrow in ionic ones.", "Coordinates of k are in the reciprocal axes of the conventional cell."], "caution": "Some of these results are doubtful; see the notes after them.", "values": {"refractive_index_at_long_wavelengths": 3.23, "electronic_permittivity": 10.4, "refractive_index_at_589_nm": 3.89, "refractive_index_at_589_nm_by_polarisation": {"along b": 3.72, "at 48° from c": 3.95, "at 32° from a": 4.0}, "birefringence_at_long_wavelengths": 0.174, "birefringence_at_589_nm": 0.283, "abbe_number": null, "onset_of_direct_absorption_at_1_per_μm_eV": 1.47, "onset_above_band_gap_eV": 0.1, "onset_of_direct_absorption_at_10_per_μm_eV": 2.2, "direct_absorption_at_589_nm_per_μm": 6.9, "efficiency_of_an_ideal_solar_cell_0.5_μm_thick_by_direct_absorption_percent": 28.4}, "structure": {"cell": {"a": 7.496, "b": 10.446, "c": 8.162, "beta": 105.75}, "sites": [["As", "2a", 0.0426, 0, 0.3789], ["As", "2a", 0.095, 0.5075, 0.1567], ["As", "2a", 0.2585, 0.2829, 0.9312], ["As", "2a", 0.3868, 0.289, 0.467], ["Se", "2a", 0.0313, 0.2785, 0.6492], ["Se", "2a", 0.0398, 0.2822, 0.1138], ["Se", "2a", 0.2492, 0.9843, 0.6697], ["Se", "2a", 0.2745, 0.0099, 0.2117], ["Se", "2a", 0.3049, 0.5083, 0.9693], ["Se", "2a", 0.3093, 0.5104, 0.4421], ["Se", "2a", 0.3841, 0.7805, 0.6996], ["Se", "2a", 0.4113, 0.8057, 0.24]], "relaxed_in": "r²SCAN+rVV10", "starting_structure": "a guess, made by putting other elements into another crystal's structure, and relaxing or resizing it with learned potentials"}, "ground_state": {"method": "r²SCAN+rVV10", "program": "dft", "energy_above_hull_meV_per_atom": 21, "magnetic_order": "none"}, "notes_on_the_results": {"notes": ["Every transition is moved up by 0.49 eV, which makes the least direct gap 1.43 eV, as in HSE06. The band gap in HSE06 is 1.38 eV, and without phonons nothing is absorbed between the two.", "The transition across r²SCAN+rVV10's least direct gap, at a point near k = (0.13, 0, 0.01), is weak: its Kane energy 2|p|²/m is 0.30 eV, as a mean over polarisations. The first transition at that point whose mean Kane energy is 1 eV or more lies 0.86 eV higher.", "Some polarisation reaches 1 per μm at 1.43 eV, and at 1.64 eV all of them do, a spread of 0.20 eV. The first polarisation lies along b and the last nearly perpendicular to the bc plane, 90° apart.", "Up to 8 eV, the mean ε₂, smoothed by 0.1 eV, has a peak of 15 at 4.0 eV.", "Light of 589 nm lies above the direct gap, so the index there is the real part of a complex one, which we haven't tested and which can change fast with the wavelength. The mean index rises by 0.2808 from 656 to 486 nm, for an Abbe number of 10.3, which doesn't count, since the crystal absorbs at or near those wavelengths.", "Sunlight (AM1.5G) offers 33.7 mA/cm² above the band gap of 1.38 eV, of which a film 500 nm thick on a mirror, with no reflection at its front, absorbs 28.7 by direct transitions. With only the radiative loss of a perfect absorber with that gap, a film's efficiency would be 28.4%.", "The remaining notes are on the crystal's structure and ground state.", "Another structure of this formula, one from Alexandria in space group C2, whose strongest bonds, judged by their lengths, form layers, lies 6 meV per atom below the crystal.", "At its size, the gap in r²SCAN+rVV10 is typically 20 to 40% too narrow, by our tests, and can be under half the real one."]}, "run_times": {"this_property": ["HSE06 single point with band energies (24 atoms, 24 k-points, bands at 10 k-points): 77 s on 32 vCPUs (AMD EPYC).", "r²SCAN+rVV10 single point with independent-particle optics (24 atoms, 60 k-points, 299 bands, k·p interpolation between the k-points): 98 s on 16 vCPUs (AMD EPYC).", "r²SCAN+rVV10 single point with independent-particle optics (24 atoms, 60 k-points, 1 k-point for the optics, 36 empty bands): 60 s on 16 vCPUs (AMD EPYC).", "Together these used 83 vCPU-minutes."]}}